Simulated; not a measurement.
{"formula": "Ca3La2Ru2", "space_group": "C2/m", "property": "Mössbauer parameters", "of": {"nucleus": "99Ru"}, "method": {"name": "r²SCAN", "program": "dft", "known_error": "In our tests its isomer shifts missed 11 measured ones by 0.06 mm/s on average, of a range of 1.9."}, "notes": ["The parameters are for atoms at rest. Velocities are for the γ ray of 89.4 keV. The coupling is eQVzz, for the excited level's tabulated quadrupole moment Q of +231 mb (Stone, IAEA, INDC(NDS)-0833, 2021).", "The isomer shift is against Ru metal, from the density at the nucleus by a straight line that is fitted to the measured shifts of 11 sites. Four of those are complex ions, which we calculated in salts of our own choice. We haven't compared this nucleus's calculated couplings with measured ones."], "structure": {"cell": {"a": 12.916, "b": 3.913, "c": 8.987, "beta": 111.94}, "sites": [["Ca", "2a", 0, 0, 0], ["Ca", "4i", 0.1253, 0, 0.4185], ["La", "4i", 0.3168, 0, 0.1918], ["Ru", "4i", 0.3044, 0, 0.794]], "relaxed_in": "r²SCAN", "starting_structure": "a calculated one from the Alexandria database"}, "values": {"sites": {"Ru": {"isomer_shift_mm_per_s": -0.02, "quadrupole_coupling_mm_per_s": -0.56, "Vzz_1e21_V_per_m2": -7.24, "asymmetry": 0.71, "Vzz_axis": "at 90° to its shortest bond (to La)"}}}, "ground_state": {"method": "r²SCAN", "program": "dft", "energy_above_hull_meV_per_atom": 49, "magnetic_order": "none"}, "notes_on_the_results": {"notes": ["By Löwdin's projections, Ru's d orbitals hold 7.65 electrons, and dxy + dx²−y² − (dxz + dyz)/2 − dz² is −0.01, with z along the axis of Vzz. These counts move charge from anions to cations, so they compare only between sites with like neighbours, and to about 0.03 electron. A positive imbalance makes Vzz more positive, but uneven p orbitals, which aren't counted, often outweigh it."]}, "run_times": {"this_property": ["r²SCAN single point with electric field gradients, 2 runs (7 atoms): 17 s (972 k-points) and 24 s (2,112 k-points) on 16 vCPUs (AMD EPYC).", "r²SCAN single point (7 atoms, 441 k-points): 11 s on 16 vCPUs (AMD EPYC).", "Together these used 14 vCPU-minutes."]}}